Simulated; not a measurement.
{"formula": "Ti3Ga7", "space_group": "C2/m", "property": "plasma frequency and Fermi velocity", "method": {"name": "r²SCAN", "program": "The DFT code and BoltzTraP2 26.3.1", "known_error": "In our tests on 28 metals, its plasma frequencies missed the measured ones by 13% in the median and were mostly too high, most of all in the magnets Fe and FeSn, at 1.7 and 2.6 times the measured."}, "notes": ["BoltzTraP2 interpolated the bands from 2731 irreducible k-points. The sums over the Fermi surface are at 300 K, without spin–orbit coupling. The plasma frequency is Drude's, unscreened. All electrons are taken to have one mean free path λ, which isn't calculated. Correlations that make electrons heavier are left out."], "values": {"plasma_frequency_eV": 3.75, "rms_fermi_velocity_1e5_m_per_s": 4.29, "resistivity_times_mean_free_path_1e-16_ohm_m2": 16.2, "lowest_plasma_frequency_eV": 3.45, "highest_plasma_frequency_eV": 3.93, "resistivity_times_mean_free_path_along_best_axis_1e-16_ohm_m2": 14.1, "resistivity_times_mean_free_path_along_worst_axis_1e-16_ohm_m2": 18.6}, "structure": {"cell": {"a": 14.566, "b": 3.841, "c": 5.579, "beta": 99.11}, "sites": [["Ti", "2a", 0, 0, 0], ["Ti", "4i", 0.1865, 0, 0.5954], ["Ga", "2c", 0, 0, 0.5], ["Ga", "4i", 0.2092, 0, 0.1089], ["Ga", "4i", 0.3917, 0, 0.7101], ["Ga", "4i", 0.4056, 0, 0.2047]], "relaxed_in": "r²SCAN", "starting_structure": "a calculated one from the Alexandria database"}, "ground_state": {"method": "r²SCAN", "program": "dft", "energy_above_hull_meV_per_atom": 16, "magnetic_order": "none"}, "notes_on_the_results": {"notes": ["The plasma frequency is 3.93 eV along b, 3.85 at 2° from a and 3.45 at 2° from the normal to the ab plane, with a root mean square of 3.75. On their own k-mesh, these sums have 0.45 states per eV and atom at the Fermi level.", "The resistivity times λ is 14.1 × 10⁻¹⁶ Ω m² along b, 16.6 at 11° from [10−1] and 18.6 at 31° from the normal to the ab plane, with a harmonic mean of 16.2."]}, "run_times": {"this_property": ["r²SCAN single point with band energies, 8 runs (10 atoms, 280 k-points): from 11 s (bands at 164 k-points) to 31 s (bands at 1,365 k-points) on 16 vCPUs (AMD EPYC), summing to 2.6 min.", "BoltzTraP2, band interpolation and Boltzmann transport, 4 runs (10 atoms): from 6 s (6 bands, 1,016 irreducible k-points) to 58 s (6 bands, 2,731 irreducible k-points) on 4 vCPUs (AMD EPYC), summing to 78 s.", "Together these used 47 vCPU-minutes."]}}